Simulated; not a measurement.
{"material": "LaCu₂ on GaN(10-10)", "family": "contacts to nitride semiconductors", "design": {"semiconductor": "GaN", "face": "(10-10)", "contact": "LaCu2"}, "name": "LaCu₂ on GaN(10-10)", "semiconductor": "GaN", "semiconductor_face": "(10-10)", "contact": "LaCu2", "contact_structure": "relaxed from COD 1524225", "contact_space_group": "P6/mmm", "spin": "none, so any magnetic order is left out", "terminating_element": null, "segregated_element": null, "method": "Periodic cells of alternating semiconductor and contact, each with two interfaces and its own orientation of the contact, which takes the strain. The learned potential PET-MAD chose each cell's endings and arrangement. Our DFT code then relaxed all but the semiconductor's middle in r²SCAN (PAW, 480 eV). A barrier joins r²SCAN's Fermi level to the bulk's HSE06 band edges through the electrostatic potential in that middle, with spin–orbit coupling in the valence edge. It and the interface energy are means of the cell's two interfaces. The interface energy is against the bulk semiconductor and the strained contact, whose strain energy is the learned potential's, at the chemical potentials given, which are in the middle of any range that is left free, and against the pure element for any added atoms. That with no reservoir has each cell at the potentials that favour it least, of those that the two crystals allow. A relaxation has settled once its forces are under 0.12 eV/Å and the next step promises under 0.03 eV, or once they are under 0.35 eV/Å and two steps have gained under 0.03 eV.", "check_against_measurements": {"summary": "This method failed its comparison with measurements on such contacts. Against published electron barriers of 13 contacts on GaN and AlN, it was 1.16 eV off (root mean square), though studies of n-type and p-type layers differ by more than that among themselves. Within one study, the difference between two contacts was 1.00 eV off, which is worse than the 0.42 eV of predicting none. AlGaN₂, BN, most compounds and interface energies are unchecked. That comparison came before the search was made to favour stoichiometric faces, and a rerun of most of its cases was still worse than predicting none. The calculated gaps of GaN and AlN are 3.15 and 5.61 eV, against a measured 3.43 (Liu et al., MRS Proceedings) and 6.02 (Physical Review B 82, 075208, 2010). So these values are this method's, and aren't known to be a real contact's.", "properties": {}}, "notes": ["every interface is clean and at 0 K; the search lets the outer 3 to 4 Å of each crystal mix, which for a reactive metal can take up most or all of the contact, as that may be only 11 Å thick", "the search is short and can miss the lowest arrangement, and the barriers have no image lowering or band bending", "the k-mesh is shifted to leave out the zone's centre, so states at a band's very edge aren't sampled; a negative barrier means that the Fermi level lies in the band, and its size is rough", "VASP supplied the band edges' small steps from the k-mesh to the true extrema, and the spin–orbit shift", "in choosing the cells, any more or less N than a stoichiometric face has was priced at whichever end of the semiconductor's range of chemical potentials favours it least"], "caution": "Some of these results are doubtful; see the notes after them.", "electron_barrier_eV": 1.01, "hole_barrier_eV": 2.14, "hse06_band_gap_eV": 3.15, "interface_energy_J_per_m2": 0.22, "interface_energy_with_no_reservoir_J_per_m2": 0.42, "values_are": "means over the cells", "cells_without_a_result": 0, "barrier_standard_error_eV": 0.19, "barrier_standard_error_is": "from the 0.27 eV by which such a contact's cells usually scatter", "chemical_potentials_against_the_elements_eV": {"Ga": -0.65, "N": -0.65, "La": -0.3, "Cu": -0.15}, "cells": [{"contact_face": "(10-10)", "contact_strains_percent": [6.3, -6.2], "area_angstrom2": 66.2, "formula": "Cu24Ga63La16N64", "electron_barrier_eV": 1.05, "hole_barrier_eV": 2.11, "interface_energy_J_per_m2": 0.12, "k_mesh": [4, 4, 1], "largest_force_eV_per_angstrom": 0.078, "relaxation_settled": true, "thickest_mixed_layer_angstrom": 2.9, "contact_atoms": 40, "contact_atoms_over_3.6_angstrom_from_the_semiconductors": 20, "structure_from_the_learned_potential": {"lattice_angstrom": [[3.188, 5.194, 0.0], [-9.565, 5.194, 0.0], [0.92, 1.304, 35.086]], "species": ["Cu", "Cu", "Cu", "Cu", "Cu", "Cu", "Cu", "Cu", "La", "La", "La", "La", "Ga", "N", "Ga", "Ga", "N", "N", "N", "N", "N", "Ga", "N", "N", "Ga", "Ga", "Ga", "Ga", "Ga", "N", "Ga", "Ga", "N", "N", "N", "N", "N", "N", "N", "Ga", "Ga", "Ga", "Ga", "Ga", "N", "Ga", "N", "Ga", "N", "Ga", "N", "Ga", "N", "Ga", "N", "Ga", "N", "Ga", "N", "Ga", "N", "Ga", "N", "Ga", "N", "Ga", "N", "Ga", "N", "Ga", "N", "Ga", "N", "Ga", "N", "Ga", "N", "Ga", "N", "Ga", "N", "Ga", "N", "Ga", "N", "Ga", "N", "Ga", "N", "Ga", "N", "Ga", "N", "Ga", "N", "Ga", "N", "Ga", "N", "Ga", "N", "Ga", "N", "Ga", "N", "Ga", "N", "Ga", "Ga", "Ga", "Ga", "N", "N", "N", "N", "N", "N", "N", "Ga", "N", "Ga", "Ga", "Ga", "Ga", "Ga", "N", "Ga", "N", "Ga", "N", "N", "N", "N", "N", "N", "Ga", "Ga", "Ga", "La", "La", "La", "La", "Cu", "Cu", "Cu", "Cu", "Ga", "Cu", "Cu", "Cu", "Cu", "La", "La", "La", "La", "Cu", "Cu", "Cu", "Cu", "Cu", "Cu", "Cu", "Cu", "La", "La", "La", "La"], "cartesian_positions_angstrom": [[-2.858, 5.99, -14.331], [-6.688, 4.834, -14.299], [-2.034, 1.479, -14.12], [1.986, 4.066, -14.138], [-0.072, 2.9, -13.295], [-4.803, 5.469, -12.878], [-5.512, 10.004, -12.823], [-0.915, 5.843, -12.772], [-2.83, 3.504, -12.176], [-6.928, 7.241, -12.024], [-3.22, 7.977, -11.989], [1.575, 5.433, -10.871], [-4.798, 5.212, -10.242], [1.658, 3.12, -10.225], [-1.541, 5.259, -10.168], [-8.04, 5.043, -10.164], [-4.801, 3.217, -10.161], [-1.629, 3.19, -10.158], [-4.765, 8.281, -10.104], [-6.401, 5.794, -9.29], [-3.194, 5.806, -9.246], [0.05, 2.602, -9.256], [0.052, 0.643, -9.21], [-0.052, 5.87, -9.159], [-3.227, 2.606, -9.136], [-6.387, 7.768, -9.113], [-3.168, 7.749, -9.064], [-6.386, 10.404, -7.386], [-6.385, 5.197, -7.377], [0.005, 3.23, -7.398], [0.005, 5.185, -7.367], [-3.186, 5.186, -7.356], [-3.194, 3.245, -7.332], [-6.38, 8.433, -7.332], [-3.182, 8.435, -7.304], [-4.789, 5.838, -6.463], [-7.97, 5.83, -6.449], [1.594, 5.832, -6.448], [-1.598, 5.828, -6.436], [-1.578, 2.594, -6.447], [-7.988, 7.789, -6.433], [-4.792, 7.792, -6.408], [-1.579, 7.779, -6.4], [-1.594, 5.188, -4.592], [-1.592, 3.233, -4.61], [1.595, 5.197, -4.6], [1.592, 3.238, -4.604], [-4.784, 5.2, -4.598], [-4.782, 3.245, -4.59], [-7.971, 5.2, -4.598], [-4.783, 8.436, -4.592], [-3.188, 2.599, -3.682], [0.0, 5.836, -3.682], [0.0, 2.599, -3.682], [0.0, 0.642, -3.682], [-3.188, 7.792, -3.682], [-3.188, 5.836, -3.682], [-6.377, 7.792, -3.682], [-6.377, 5.836, -3.682], [0.0, 5.196, -1.841], [0.0, 3.239, -1.841], [0.0, 0.002, -1.841], [-6.377, 8.433, -1.841], [-3.188, 5.196, -1.841], [-3.188, 3.239, -1.841], [-6.377, 5.196, -1.841], [-3.188, 8.433, -1.841], [-1.594, 2.599, -0.92], [1.594, 5.836, -0.92], [1.594, 2.599, -0.92], [-7.971, 5.836, -0.92], [-4.783, 2.599, -0.92], [-1.594, 5.836, -0.92], [-4.783, 7.792, -0.92], [-4.783, 5.836, -0.92], [1.594, 5.196, 0.92], [1.594, 3.239, 0.92], [-7.971, 5.196, 0.92], [-4.783, 8.433, 0.92], [-1.594, 5.196, 0.92], [-1.594, 3.239, 0.92], [-4.783, 5.196, 0.92], [-4.783, 3.239, 0.92], [0.0, 2.599, 1.841], [0.0, 0.642, 1.841], [-6.377, 7.792, 1.841], [-6.377, 5.836, 1.841], [-3.188, 2.599, 1.841], [0.0, 5.836, 1.841], [-3.188, 7.792, 1.841], [-3.188, 5.836, 1.841], [0.0, 0.002, 3.682], [-6.377, 8.433, 3.682], [-6.377, 5.196, 3.682], [-3.188, 8.433, 3.682], [0.0, 5.196, 3.682], [0.0, 3.239, 3.682], [-3.188, 5.196, 3.682], [-3.188, 3.239, 3.682], [1.595, 2.603, 4.598], [-7.972, 5.838, 4.602], [-4.779, 7.798, 4.596], [-4.781, 5.839, 4.593], [-1.596, 2.594, 4.59], [1.595, 5.832, 4.609], [-4.784, 2.604, 4.601], [-1.595, 5.844, 4.593], [-4.784, 5.197, 6.41], [-1.582, 5.193, 6.409], [-7.985, 5.198, 6.432], [1.606, 5.201, 6.45], [-1.607, 3.242, 6.429], [-4.77, 8.432, 6.442], [1.595, 3.244, 6.445], [-4.79, 3.244, 6.466], [-6.371, 5.841, 7.326], [-3.182, 5.842, 7.327], [-0.007, 5.857, 7.342], [-0.007, 2.605, 7.35], [0.005, 0.651, 7.385], [-6.374, 7.81, 7.362], [-3.187, 2.604, 7.366], [-3.193, 7.799, 7.391], [-3.174, 5.162, 9.096], [-6.369, 5.177, 9.107], [-0.114, 3.307, 9.128], [-0.054, 5.237, 9.155], [-6.278, 8.46, 9.163], [-9.501, 5.226, 9.239], [-3.209, 3.217, 9.26], [-3.196, 8.398, 9.312], [-4.761, 5.696, 10.136], [1.568, 5.789, 10.166], [-7.889, 5.737, 10.188], [-1.622, 5.817, 10.201], [-1.564, 2.684, 10.195], [-4.849, 7.659, 10.183], [-1.599, 7.796, 10.274], [1.578, 2.872, 10.726], [-6.872, 4.665, 11.99], [-3.216, 5.39, 12.051], [0.489, 6.078, 12.267], [-5.671, 7.598, 12.822], [-0.978, 3.226, 12.839], [-1.667, 7.944, 13.002], [-6.651, 9.804, 13.465], [-8.496, 6.895, 13.582], [-3.764, 7.457, 14.418], [-2.891, 3.075, 14.464], [0.752, 3.954, 14.501], [-7.872, 4.876, 14.82], [-0.795, 1.448, 15.983], [-1.49, 5.573, 15.758], [-5.257, 4.282, 15.818], [-6.424, 7.872, 15.852], [0.817, 4.103, 17.032], [-3.036, 2.929, 16.99], [-3.844, 6.928, 16.944], [-7.846, 5.311, 17.178], [2.844, 4.809, 18.408], [-1.095, 3.371, 18.445], [-1.875, 7.508, 18.268], [-5.785, 6.102, 18.299], [1.407, 2.229, 19.539], [0.377, 6.015, 19.462], [-3.455, 4.785, 19.457], [-4.268, 8.747, 19.532]]}, "structure_relaxed_in_r2scan": {"lattice_angstrom": [[3.188, 5.194, 0.0], [-9.565, 5.194, 0.0], [0.944, 1.22, 35.189]], "species": ["Cu", "Cu", "Cu", "Cu", "Cu", "Cu", "Cu", "Cu", "La", "La", "La", "La", "Ga", "N", "Ga", "Ga", "N", "N", "N", "N", "N", "Ga", "N", "N", "Ga", "Ga", "Ga", "Ga", "Ga", "N", "Ga", "Ga", "N", "N", "N", "N", "N", "N", "N", "Ga", "Ga", "Ga", "Ga", "Ga", "N", "Ga", "N", "Ga", "N", "Ga", "N", "Ga", "N", "Ga", "N", "Ga", "N", "Ga", "N", "Ga", "N", "Ga", "N", "Ga", "N", "Ga", "N", "Ga", "N", "Ga", "N", "Ga", "N", "Ga", "N", "Ga", "N", "Ga", "N", "Ga", "N", "Ga", "N", "Ga", "N", "Ga", "N", "Ga", "N", "Ga", "N", "Ga", "N", "Ga", "N", "Ga", "N", "Ga", "N", "Ga", "N", "Ga", "N", "Ga", "N", "Ga", "N", "Ga", "Ga", "Ga", "Ga", "N", "N", "N", "N", "N", "N", "N", "Ga", "N", "Ga", "Ga", "Ga", "Ga", "Ga", "N", "Ga", "N", "Ga", "N", "N", "N", "N", "N", "N", "Ga", "Ga", "Ga", "La", "La", "La", "La", "Cu", "Cu", "Cu", "Cu", "Ga", "Cu", "Cu", "Cu", "Cu", "La", "La", "La", "La", "Cu", "Cu", "Cu", "Cu", "Cu", "Cu", "Cu", "Cu", "La", "La", "La", "La"], "cartesian_positions_angstrom": [[-2.897, 6.011, -14.401], [-6.7, 4.794, -14.332], [-2.045, 1.484, -14.155], [2.018, 4.087, -14.183], [-0.034, 2.847, -13.362], [-4.814, 5.401, -12.928], [-5.484, 10.037, -12.842], [-0.962, 5.843, -12.812], [-2.831, 3.479, -12.147], [-6.861, 7.232, -12.004], [-3.214, 7.872, -11.94], [1.58, 5.421, -10.851], [-4.802, 5.223, -10.265], [1.668, 3.127, -10.221], [-1.549, 5.277, -10.176], [-8.044, 5.063, -10.199], [-4.798, 3.218, -10.139], [-1.628, 3.195, -10.14], [-4.765, 8.295, -10.082], [-6.405, 5.804, -9.287], [-3.196, 5.823, -9.24], [0.055, 2.609, -9.258], [0.05, 0.648, -9.196], [-0.052, 5.869, -9.153], [-3.226, 2.607, -9.124], [-6.384, 7.779, -9.108], [-3.172, 7.769, -9.048], [-6.385, 10.408, -7.387], [-6.387, 5.207, -7.391], [0.007, 3.235, -7.387], [0.004, 5.188, -7.367], [-3.185, 5.192, -7.367], [-3.192, 3.251, -7.316], [-6.381, 8.441, -7.318], [-3.181, 8.448, -7.286], [-4.789, 5.843, -6.464], [-7.968, 5.835, -6.447], [1.594, 5.837, -6.442], [-1.6, 5.834, -6.434], [-1.577, 2.596, -6.446], [-7.988, 7.791, -6.432], [-4.793, 7.796, -6.406], [-1.579, 7.783, -6.395], [-1.594, 5.189, -4.596], [-1.591, 3.236, -4.604], [1.595, 5.198, -4.603], [1.592, 3.24, -4.597], [-4.784, 5.201, -4.605], [-4.782, 3.248, -4.582], [-7.971, 5.201, -4.603], [-4.783, 8.437, -4.585], [-3.188, 2.599, -3.682], [0.0, 5.836, -3.682], [0.0, 2.599, -3.682], [0.0, 0.642, -3.682], [-3.188, 7.792, -3.682], [-3.188, 5.836, -3.682], [-6.377, 7.792, -3.682], [-6.377, 5.836, -3.682], [0.0, 5.196, -1.841], [0.0, 3.239, -1.841], [0.0, 0.002, -1.841], [-6.377, 8.433, -1.841], [-3.188, 5.196, -1.841], [-3.188, 3.239, -1.841], [-6.377, 5.196, -1.841], [-3.188, 8.433, -1.841], [-1.594, 2.599, -0.92], [1.594, 5.836, -0.92], [1.594, 2.599, -0.92], [-7.971, 5.836, -0.92], [-4.783, 2.599, -0.92], [-1.594, 5.836, -0.92], [-4.783, 7.792, -0.92], [-4.783, 5.836, -0.92], [1.594, 5.196, 0.92], [1.594, 3.239, 0.92], [-7.971, 5.196, 0.92], [-4.783, 8.433, 0.92], [-1.594, 5.196, 0.92], [-1.594, 3.239, 0.92], [-4.783, 5.196, 0.92], [-4.783, 3.239, 0.92], [0.0, 2.599, 1.841], [0.0, 0.642, 1.841], [-6.377, 7.792, 1.841], [-6.377, 5.836, 1.841], [-3.188, 2.599, 1.841], [0.0, 5.836, 1.841], [-3.188, 7.792, 1.841], [-3.188, 5.836, 1.841], [0.0, 0.002, 3.682], [-6.377, 8.433, 3.682], [-6.377, 5.196, 3.682], [-3.188, 8.433, 3.682], [0.0, 5.196, 3.682], [0.0, 3.239, 3.682], [-3.188, 5.196, 3.682], [-3.188, 3.239, 3.682], [1.594, 2.604, 4.602], [-7.973, 5.84, 4.593], [-4.779, 7.798, 4.6], [-4.781, 5.841, 4.583], [-1.596, 2.594, 4.595], [1.596, 5.834, 4.603], [-4.784, 2.605, 4.608], [-1.594, 5.845, 4.585], [-4.782, 5.199, 6.404], [-1.579, 5.192, 6.404], [-7.987, 5.2, 6.427], [1.606, 5.199, 6.448], [-1.608, 3.244, 6.428], [-4.767, 8.437, 6.439], [1.591, 3.247, 6.439], [-4.788, 3.247, 6.468], [-6.372, 5.851, 7.299], [-3.179, 5.851, 7.306], [-0.005, 5.854, 7.33], [-0.008, 2.603, 7.357], [0.005, 0.652, 7.373], [-6.376, 7.817, 7.362], [-3.184, 2.601, 7.376], [-3.194, 7.806, 7.402], [-3.168, 5.168, 9.074], [-6.365, 5.191, 9.082], [-0.101, 3.289, 9.136], [-0.049, 5.226, 9.151], [-6.284, 8.462, 9.154], [-9.502, 5.232, 9.243], [-3.198, 3.222, 9.25], [-3.2, 8.412, 9.303], [-4.759, 5.71, 10.097], [1.562, 5.772, 10.164], [-7.879, 5.754, 10.168], [-1.617, 5.824, 10.178], [-1.561, 2.68, 10.216], [-4.849, 7.683, 10.207], [-1.598, 7.819, 10.288], [1.589, 2.884, 10.736], [-6.807, 4.726, 11.951], [-3.224, 5.349, 11.986], [0.441, 6.08, 12.261], [-5.537, 7.765, 12.821], [-1.006, 3.182, 12.867], [-1.682, 7.945, 13.045], [-6.737, 9.874, 13.484], [-8.527, 6.866, 13.642], [-3.729, 7.447, 14.436], [-2.903, 3.108, 14.524], [0.694, 3.939, 14.522], [-7.908, 4.739, 14.747], [-0.845, 1.432, 16.009], [-1.522, 5.568, 15.806], [-5.272, 4.297, 15.808], [-6.495, 7.823, 15.809], [0.805, 4.089, 17.09], [-3.036, 2.93, 17.047], [-3.871, 6.939, 17.012], [-7.857, 5.259, 17.144], [2.859, 4.767, 18.406], [-1.088, 3.324, 18.477], [-1.861, 7.491, 18.288], [-5.791, 6.033, 18.317], [1.448, 2.179, 19.577], [0.406, 5.955, 19.58], [-3.436, 4.75, 19.557], [-4.261, 8.745, 19.536]]}}, {"contact_face": "(10-11)", "contact_strains_percent": [-1.1, -3.2], "area_angstrom2": 66.2, "formula": "Cu24Ga65La15N66", "electron_barrier_eV": 0.97, "hole_barrier_eV": 2.18, "interface_energy_J_per_m2": 0.31, "rough_electron_barriers_at_the_semiconductors_upper_and_lower_faces_from_the_field_in_its_middle_eV": [1.07, 0.87], "k_mesh": [4, 4, 1], "largest_force_eV_per_angstrom": 0.114, "relaxation_settled": true, "thickest_mixed_layer_angstrom": 0.3, "contact_atoms": 39, "contact_atoms_over_3.6_angstrom_from_the_semiconductors": 23, "structure_from_the_learned_potential": {"lattice_angstrom": [[6.377, 5.194, 0.0], [-6.377, 5.194, 0.0], [-0.267, -2.697, 35.313]], "species": ["Cu", "Cu", "Cu", "La", "La", "La", "Cu", "Cu", "Cu", "Cu", "Cu", "Cu", "Ga", "N", "La", "La", "La", "Ga", "Ga", "Ga", "Ga", "N", "N", "N", "N", "N", "N", "N", "N", "Ga", "Ga", "Ga", "Ga", "Ga", "Ga", "Ga", "Ga", "N", "N", "N", "N", "N", "N", "N", "N", "Ga", "Ga", "Ga", "Ga", "Ga", "N", "Ga", "N", "Ga", "N", "Ga", "N", "Ga", "N", "Ga", "N", "Ga", "N", "Ga", "N", "Ga", "N", "Ga", "N", "Ga", "N", "Ga", "N", "Ga", "N", "Ga", "N", "Ga", "N", "Ga", "N", "Ga", "N", "Ga", "N", "Ga", "N", "Ga", "N", "Ga", "N", "Ga", "N", "Ga", "N", "Ga", "N", "Ga", "N", "Ga", "N", "Ga", "N", "Ga", "N", "Ga", "N", "Ga", "N", "Ga", "N", "Ga", "N", "Ga", "Ga", "Ga", "Ga", "N", "N", "N", "N", "N", "N", "N", "N", "Ga", "Ga", "Ga", "Ga", "Ga", "Ga", "Ga", "Ga", "N", "N", "N", "N", "N", "N", "N", "N", "Ga", "Ga", "Ga", "Ga", "La", "La", "La", "N", "Cu", "Cu", "Cu", "Cu", "Cu", "Cu", "La", "La", "La", "Cu", "Cu", "Cu", "Cu", "Cu", "Cu", "La", "La", "La", "Cu", "Cu", "Cu"], "cartesian_positions_angstrom": [[3.239, 7.44, -15.422], [-0.976, 7.382, -15.34], [1.147, 2.208, -15.292], [-3.128, 5.208, -15.259], [5.298, 5.22, -14.981], [1.258, 5.305, -14.597], [1.138, 8.444, -14.553], [-1.033, 3.172, -14.532], [3.31, 2.838, -14.059], [-5.188, 5.014, -12.868], [-1.351, 4.913, -12.88], [3.509, 4.737, -12.461], [-3.225, 6.206, -12.291], [1.572, 5.6, -12.191], [0.683, 2.829, -12.084], [3.148, 7.654, -12.038], [-0.51, 7.741, -12.025], [4.794, 5.167, -10.287], [-4.779, 5.153, -10.212], [1.592, 5.219, -10.198], [-1.634, 5.138, -10.197], [-1.596, 3.167, -10.183], [1.597, 8.364, -10.162], [-1.544, 8.41, -10.03], [1.566, 3.266, -10.017], [-0.004, 0.625, -9.278], [3.197, 5.845, -9.276], [-0.022, 5.832, -9.274], [-3.201, 5.798, -9.203], [-3.179, 7.769, -9.218], [-0.039, 2.577, -9.117], [3.197, 7.791, -9.096], [0.036, 7.789, -9.08], [3.192, 5.169, -7.399], [0.0, 10.39, -7.382], [-0.007, 5.187, -7.38], [-3.193, 5.203, -7.35], [3.192, 3.219, -7.362], [-0.02, 3.233, -7.323], [-3.187, 3.242, -7.314], [0.019, 8.435, -7.299], [1.597, 5.823, -6.471], [4.776, 5.826, -6.465], [-1.589, 5.833, -6.449], [-4.792, 5.836, -6.449], [1.602, 2.599, -6.432], [-1.603, 7.79, -6.423], [-1.596, 2.585, -6.4], [1.602, 7.777, -6.397], [1.595, 5.192, -4.603], [1.594, 3.238, -4.604], [-1.592, 5.198, -4.595], [-1.596, 3.24, -4.59], [4.782, 5.193, -4.602], [-1.596, 8.432, -4.599], [-4.785, 5.199, -4.597], [1.597, 8.434, -4.589], [0.0, 2.599, -3.682], [0.0, 0.642, -3.682], [-3.188, 2.599, -3.682], [3.188, 5.836, -3.682], [3.188, 2.599, -3.682], [-3.188, 5.836, -3.682], [0.0, 7.792, -3.682], [0.0, 5.836, -3.682], [3.188, 5.196, -1.841], [3.188, 3.239, -1.841], [0.0, 5.196, -1.841], [0.0, 3.239, -1.841], [0.0, 0.002, -1.841], [0.0, 8.433, -1.841], [-3.188, 5.196, -1.841], [-3.188, 3.239, -1.841], [1.594, 2.599, -0.92], [-4.783, 5.836, -0.92], [-1.594, 2.599, -0.92], [4.783, 5.836, -0.92], [-1.594, 7.792, -0.92], [-1.594, 5.836, -0.92], [1.594, 7.792, -0.92], [1.594, 5.836, -0.92], [4.783, 5.196, 0.92], [-1.594, 8.433, 0.92], [1.594, 5.196, 0.92], [1.594, 3.239, 0.92], [-4.783, 5.196, 0.92], [1.594, 8.433, 0.92], [-1.594, 5.196, 0.92], [-1.594, 3.239, 0.92], [3.188, 2.599, 1.841], [-3.188, 5.836, 1.841], [0.0, 2.599, 1.841], [0.0, 0.642, 1.841], [0.0, 7.792, 1.841], [0.0, 5.836, 1.841], [-3.188, 2.599, 1.841], [3.188, 5.836, 1.841], [0.0, 0.002, 3.682], [0.0, 8.433, 3.682], [3.188, 5.196, 3.682], [3.188, 3.239, 3.682], [-3.188, 5.196, 3.682], [-3.188, 3.239, 3.682], [0.0, 5.196, 3.682], [0.0, 3.239, 3.682], [-1.593, 7.791, 4.6], [-1.595, 5.836, 4.602], [1.594, 2.599, 4.602], [-4.782, 5.838, 4.597], [1.595, 7.796, 4.6], [1.595, 5.838, 4.592], [-1.594, 2.605, 4.601], [4.781, 5.841, 4.586], [4.78, 5.193, 6.398], [1.595, 5.193, 6.408], [-4.775, 5.2, 6.423], [-1.598, 5.198, 6.433], [-1.593, 3.244, 6.452], [1.595, 8.438, 6.451], [-1.594, 8.431, 6.459], [1.598, 3.238, 6.462], [-0.014, 0.656, 7.308], [3.19, 5.849, 7.315], [0.014, 5.838, 7.329], [-3.191, 5.823, 7.357], [0.009, 7.792, 7.372], [-3.186, 7.773, 7.377], [3.189, 7.812, 7.377], [-0.006, 2.613, 7.379], [3.194, 5.184, 9.09], [-0.03, 10.382, 9.09], [0.034, 5.22, 9.141], [-3.196, 5.193, 9.206], [-3.178, 3.231, 9.24], [3.193, 3.247, 9.241], [0.013, 8.437, 9.242], [-0.016, 3.257, 9.264], [-4.819, 5.853, 10.038], [-1.58, 5.865, 10.038], [4.784, 5.774, 10.147], [1.609, 5.818, 10.151], [-1.6, 2.544, 10.184], [1.609, 2.638, 10.212], [-1.586, 7.826, 10.22], [1.593, 7.825, 10.254], [3.114, 5.559, 12.023], [-5.84, 5.44, 12.066], [-0.969, 5.144, 12.144], [-1.688, 2.751, 12.206], [-3.662, 3.297, 12.418], [1.279, 3.173, 12.625], [-1.378, 8.304, 12.668], [-3.438, 4.883, 14.34], [0.944, 4.748, 14.476], [5.102, 4.68, 14.536], [-1.322, 2.657, 14.61], [0.898, 7.852, 14.876], [3.012, 2.594, 14.896], [-1.256, 5.665, 15.306], [-5.544, 5.699, 15.336], [3.024, 5.647, 15.377], [0.877, 2.257, 17.1], [-1.266, 7.437, 17.094], [3.014, 7.458, 17.036], [-3.392, 5.286, 17.678], [0.813, 5.23, 17.617], [5.193, 5.266, 17.654], [2.984, 3.128, 18.024], [0.85, 8.299, 18.031], [-1.227, 3.103, 18.019]]}, "structure_relaxed_in_r2scan": {"lattice_angstrom": [[6.377, 5.194, 0.0], [-6.377, 5.194, 0.0], [-0.346, -2.651, 35.432]], "species": ["Cu", "Cu", "Cu", "La", "La", "La", "Cu", "Cu", "Cu", "Cu", "Cu", "Cu", "Ga", "N", "La", "La", "La", "Ga", "Ga", "Ga", "Ga", "N", "N", "N", "N", "N", "N", "N", "N", "Ga", "Ga", "Ga", "Ga", "Ga", "Ga", "Ga", "Ga", "N", "N", "N", "N", "N", "N", "N", "N", "Ga", "Ga", "Ga", "Ga", "Ga", "N", "Ga", "N", "Ga", "N", "Ga", "N", "Ga", "N", "Ga", "N", "Ga", "N", "Ga", "N", "Ga", "N", "Ga", "N", "Ga", "N", "Ga", "N", "Ga", "N", "Ga", "N", "Ga", "N", "Ga", "N", "Ga", "N", "Ga", "N", "Ga", "N", "Ga", "N", "Ga", "N", "Ga", "N", "Ga", "N", "Ga", "N", "Ga", "N", "Ga", "N", "Ga", "N", "Ga", "N", "Ga", "N", "Ga", "N", "Ga", "N", "Ga", "N", "Ga", "Ga", "Ga", "Ga", "N", "N", "N", "N", "N", "N", "N", "N", "Ga", "Ga", "Ga", "Ga", "Ga", "Ga", "Ga", "Ga", "N", "N", "N", "N", "N", "N", "N", "N", "Ga", "Ga", "Ga", "Ga", "La", "La", "La", "N", "Cu", "Cu", "Cu", "Cu", "Cu", "Cu", "La", "La", "La", "Cu", "Cu", "Cu", "Cu", "Cu", "Cu", "La", "La", "La", "Cu", "Cu", "Cu"], "cartesian_positions_angstrom": [[3.268, 7.392, -15.457], [-0.934, 7.254, -15.312], [1.166, 2.102, -15.258], [-3.095, 5.156, -15.337], [5.306, 5.184, -14.997], [1.311, 5.318, -14.654], [1.175, 8.41, -14.543], [-1.027, 3.12, -14.527], [3.377, 2.794, -14.066], [-5.169, 5.066, -12.903], [-1.304, 4.991, -12.948], [3.509, 4.715, -12.503], [-3.204, 6.211, -12.301], [1.604, 5.595, -12.16], [0.762, 2.935, -12.124], [3.155, 7.661, -12.038], [-0.49, 7.785, -12.021], [4.77, 5.171, -10.264], [-4.788, 5.172, -10.232], [1.59, 5.238, -10.183], [-1.646, 5.151, -10.203], [-1.614, 3.183, -10.16], [1.597, 8.376, -10.147], [-1.55, 8.423, -10.015], [1.564, 3.278, -10.004], [-0.011, 0.632, -9.264], [3.188, 5.861, -9.249], [-0.032, 5.849, -9.265], [-3.212, 5.813, -9.199], [-3.186, 7.783, -9.211], [-0.048, 2.586, -9.135], [3.189, 7.811, -9.088], [0.034, 7.805, -9.077], [3.188, 5.179, -7.392], [-0.003, 10.399, -7.387], [-0.014, 5.194, -7.387], [-3.199, 5.215, -7.353], [3.188, 3.232, -7.351], [-0.022, 3.243, -7.326], [-3.192, 3.256, -7.299], [0.014, 8.447, -7.289], [1.59, 5.831, -6.467], [4.775, 5.835, -6.46], [-1.592, 5.842, -6.447], [-4.797, 5.846, -6.446], [1.595, 2.606, -6.435], [-1.606, 7.797, -6.423], [-1.597, 2.594, -6.404], [1.597, 7.785, -6.396], [1.594, 5.194, -4.606], [1.593, 3.241, -4.599], [-1.593, 5.199, -4.6], [-1.595, 3.243, -4.586], [4.782, 5.195, -4.604], [-1.595, 8.436, -4.592], [-4.786, 5.201, -4.6], [1.596, 8.438, -4.582], [0.0, 2.599, -3.682], [0.0, 0.642, -3.682], [-3.188, 2.599, -3.682], [3.188, 5.836, -3.682], [3.188, 2.599, -3.682], [-3.188, 5.836, -3.682], [0.0, 7.792, -3.682], [0.0, 5.836, -3.682], [3.188, 5.196, -1.841], [3.188, 3.239, -1.841], [0.0, 5.196, -1.841], [0.0, 3.239, -1.841], [0.0, 0.002, -1.841], [0.0, 8.433, -1.841], [-3.188, 5.196, -1.841], [-3.188, 3.239, -1.841], [1.594, 2.599, -0.92], [-4.783, 5.836, -0.92], [-1.594, 2.599, -0.92], [4.783, 5.836, -0.92], [-1.594, 7.792, -0.92], [-1.594, 5.836, -0.92], [1.594, 7.792, -0.92], [1.594, 5.836, -0.92], [4.783, 5.196, 0.92], [-1.594, 8.433, 0.92], [1.594, 5.196, 0.92], [1.594, 3.239, 0.92], [-4.783, 5.196, 0.92], [1.594, 8.433, 0.92], [-1.594, 5.196, 0.92], [-1.594, 3.239, 0.92], [3.188, 2.599, 1.841], [-3.188, 5.836, 1.841], [0.0, 2.599, 1.841], [0.0, 0.642, 1.841], [0.0, 7.792, 1.841], [0.0, 5.836, 1.841], [-3.188, 2.599, 1.841], [3.188, 5.836, 1.841], [0.0, 0.002, 3.682], [0.0, 8.433, 3.682], [3.188, 5.196, 3.682], [3.188, 3.239, 3.682], [-3.188, 5.196, 3.682], [-3.188, 3.239, 3.682], [0.0, 5.196, 3.682], [0.0, 3.239, 3.682], [-1.592, 7.788, 4.604], [-1.592, 5.834, 4.598], [1.595, 2.597, 4.603], [-4.781, 5.836, 4.592], [1.595, 7.793, 4.602], [1.596, 5.837, 4.588], [-1.593, 2.602, 4.601], [4.783, 5.839, 4.58], [4.793, 5.184, 6.397], [1.603, 5.186, 6.412], [-4.766, 5.19, 6.422], [-1.582, 5.19, 6.436], [-1.581, 3.237, 6.444], [1.603, 8.43, 6.448], [-1.58, 8.423, 6.456], [1.608, 3.232, 6.453], [0.0, 0.647, 7.302], [3.206, 5.842, 7.301], [0.025, 5.827, 7.334], [-3.178, 5.82, 7.342], [0.019, 7.775, 7.38], [-3.175, 7.765, 7.375], [3.201, 7.801, 7.371], [0.009, 2.604, 7.377], [3.221, 5.169, 9.082], [-0.011, 10.363, 9.089], [0.065, 5.204, 9.168], [-3.179, 5.187, 9.191], [-3.153, 3.228, 9.219], [3.209, 3.227, 9.222], [0.033, 8.419, 9.236], [0.008, 3.24, 9.238], [-4.798, 5.83, 10.04], [-1.559, 5.849, 10.031], [4.806, 5.766, 10.129], [1.658, 5.821, 10.114], [-1.576, 2.532, 10.167], [1.627, 2.624, 10.212], [-1.575, 7.816, 10.228], [1.625, 7.816, 10.24], [3.098, 5.578, 12.015], [-5.852, 5.483, 12.053], [-1.23, 5.156, 12.188], [-1.706, 2.738, 12.167], [-3.721, 3.314, 12.485], [1.148, 3.249, 12.568], [-1.425, 8.349, 12.654], [-3.536, 4.866, 14.44], [0.853, 4.762, 14.495], [5.057, 4.674, 14.579], [-1.388, 2.645, 14.607], [0.856, 7.859, 14.846], [2.911, 2.628, 14.859], [-1.344, 5.654, 15.399], [-5.616, 5.72, 15.418], [2.952, 5.671, 15.422], [0.824, 2.335, 17.094], [-1.345, 7.532, 17.071], [2.958, 7.557, 17.011], [-3.456, 5.355, 17.793], [0.766, 5.285, 17.676], [5.132, 5.332, 17.735], [2.924, 3.158, 18.098], [0.787, 8.355, 18.057], [-1.279, 3.168, 18.05]]}}], "notes_on_the_results": {"notes": ["in 1 of its 2 cells the two crystals have mixed, so the interface isn't abrupt: the barrier there is that of the mixed layer found, and not of the contact's own crystal and face, and the interface energy includes the heat of that reaction, as far as this thin cell and short search let it go", "the search could add or remove atoms at the chemical potentials given, as if from a reservoir, and the interface energy includes what that gained; had the two crystals been their only source, with pure elements left over, the same cells would give 0.42 J/m², or less if those elements reacted in turn"]}, "run_times": ["structure search with the learned potential PET-MAD, 2 runs (167 to 170 atoms): 902 to 942 s each on 16 vCPUs (AMD EPYC).", "r²SCAN relaxation in our DFT code, 2 runs (167 to 170 atoms): 194 to 202 s each on 16 vCPUs (AMD EPYC).", "r²SCAN single point in our DFT code (167 atoms): 1,256 s on 16 vCPUs (AMD EPYC).", "r²SCAN single point in our DFT code (170 atoms): 243 s on 16 vCPUs (AMD EPYC)."]}